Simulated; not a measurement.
{"material": "amorphous Zr₇₂Ta₂₈ oxide", "family": "amorphous high-κ oxides", "design": {"base": "Zr", "second": "Ta", "second_percent": 28, "third": null, "third_percent": 0, "fourth": null, "fourth_percent": 0, "nitrogen": 0}, "nominal_atomic_percent": {"O": 68.15, "Ta": 8.92, "Zr": 22.93}, "method": "The learned potential PET-MAD-S 1.6 cooled 6 melts of about 100 atoms (starting temperature 4000 to 4500 K) at 87 to 98 K/ps, with its pressure corrected to DFT's, to 45% of their starting temperature, and then to 300 K in a few ps. r²SCAN+rVV10 then relaxed each glass's atoms and volume at 0 K. Springs kept the hot anions from pairing. So fast a quench leaves more disorder than a real glass has, and the composition may really crystallise or unmix. VASP then calculated the cells in r²SCAN+rVV10 at one k-point, without spin. A cell counts as relaxed if no force is over 0.15 eV/Å. A learned potential proposes how the ions follow a strain or a field, and directions in which it slides are pinned. That can leave one cell's modulus a fifth too high. The moduli are Voigt's averages, an upper bound. Neighbours are counted within 1.32 times the cation's usual distance to its three nearest anions, and their means are over the cations. The mean bond length averages each kind of bond's median. The formation energy is from the elements' crystals and molecules, whose runs had their own cutoff and k-meshes, with no correction. The electrons' responses are plain r²SCAN's. The spectrum is of independent electrons on a finer mesh, with the empty bands raised by HSE06's shift. Tauc's line is fitted where α is 30,000 to 200,000 per cm, and no gap is given where it ends well below the cells' lowest transitions. The index is at 633 nm, from ε∞ in a finite field, with that spectrum's dispersion.", "check_against_measurements": {"summary": "Against measurements on dense films and bulk glasses of oxides and oxynitrides, this method's mean error, and its root-mean-square error in a change, were: density 1% low and 5% (45 cases); Young's modulus 18% low and 21% (29 cases); index 1% high and 3% (34 cases); dielectric constant κ 3% low and 37% (76 cases); Tauc gap 13% low and 23% (31 cases, and 1 with no value). Over amorphous materials of all sorts, they were 1% high and 2% for 50 bond lengths, and 1% high and 13% for 53 coordination numbers. No formation energy or thermal conductivity was compared.", "properties": {"density": {"bar": "met", "least_change_taken_as_resolved": "12%"}, "Young's modulus": {"bar": "missed, with an error in a change of 21% (23% among films), against a bar of 11% and 64% for predicting no change", "least_change_taken_as_resolved": "26%"}, "refractive index": {"bar": "missed, with an error in a change of 4.1% among films, against a bar of 3.5% and 19% for predicting no change", "least_change_taken_as_resolved": "7%"}, "dielectric constant κ": {"bar": "missed, with an error in a change of 37% (45% among films), against a bar of 15% and 90% for predicting no change", "least_change_taken_as_resolved": "57%"}, "Tauc gap": {"bar": "missed, with an error in a change of 23%, against a bar of 9% and 39% for predicting no change", "least_change_taken_as_resolved": "26%"}, "mean bond length": {"bar": "missed, with an error in a change of 2.7% among films, against a bar of 2% and 22% for predicting no change", "least_change_taken_as_resolved": "4%"}, "mean coordination number": {"bar": "missed, with an error in a change of 13% (15% among films), against a bar of 10% and 69% for predicting no change", "least_change_taken_as_resolved": "17%"}}}, "known_limit": "In the comparison with measurements, five of nine films with much La or Zr had a calculated κ of 1.6 to 1.8 times the measured one, though two of LaLuO₃ had a third too little. So a rise in κ that comes from adding either may not be real.", "density_g_per_cm3": {"mean": 6.276, "standard_error": 0.07, "cells": 6}, "youngs_modulus_gpa": {"mean": 119.651, "standard_error": 6.723, "cells": 6}, "refractive_index": {"mean": 2.177, "standard_error": 0.015, "cells": 4}, "static_dielectric_constant": {"mean": 22.469, "standard_error": 1.033, "cells": 4}, "tauc_gap_ev": {"mean": 4.791, "standard_error": 0.046, "cells": 4}, "mean_coordination": {"mean": 6.375, "standard_error": 0.082, "cells": 6}, "mean_bond_length_angstrom": {"mean": 2.096, "standard_error": 0.005, "cells": 6}, "formation_energy_ev_per_atom": {"mean": -3.459, "standard_error": 0.009, "cells": 6}, "reuss_lower_bound_on_youngs_modulus_gpa": 104.098, "neighbours": {"O": {"Ta": {"number": 0.791, "median_distance_angstrom": 1.988}, "Zr": {"number": 2.187, "median_distance_angstrom": 2.135}}, "Ta": {"O": {"number": 6.019, "median_distance_angstrom": 1.988}}, "Zr": {"O": {"number": 6.514, "median_distance_angstrom": 2.135}}}, "spectrum": {"note": "Near and below the gap it includes the defect states that so fast a quench leaves.", "photon_energy_ev": [3.8, 4.3, 4.8, 5.3, 5.8, 6.3, 6.8, 7.3, 7.8], "epsilon_2": [0.0, 0.0, 0.063, 0.513, 1.809, 3.68, 5.272, 5.824, 5.794]}, "notes_on_the_results": {"remarks": ["HSE06's highest filled and lowest empty levels at Γ, which may be a defect's, lie 4.50, 4.53, 4.80, 4.58 eV apart in the cells. It puts the six levels on each side of the gap 1.08 eV further apart, on average, than r²SCAN does.", "Tauc's line is fitted to the cells' mean r²SCAN spectrum of independent electrons, raised by that much, where α is 30,000 to 200,000 cm⁻¹. α first reaches 10,000 cm⁻¹ at 4.90 eV and 100,000 cm⁻¹ at 5.55 eV.", "The cells' own indices are 2.207, 2.173, 2.139, 2.190, and those cells' mean density is 6.261 g/cm³."]}, "run_times": ["melt and quench on the learned potential PET-MAD-S 1.6 (with VASP's single points, to correct its pressure), 6 runs (97 to 104 atoms): 5,310 to 10,799 s each on 4 vCPUs (AMD EPYC).", "r²SCAN+rVV10 relaxation in VASP, 6 runs (97 to 104 atoms): 208 to 1,345 s each on 16 vCPUs (AMD EPYC, Intel Xeon).", "r²SCAN response to a field in VASP, 4 runs (97 to 104 atoms): 1,460 to 1,926 s each on 16 vCPUs (AMD EPYC).", "r²SCAN+rVV10 force constants in VASP, 4 runs (97 to 104 atoms): 426 to 750 s each on 16 vCPUs (AMD EPYC, Intel Xeon).", "r²SCAN+rVV10 elastic constants in VASP, 6 runs (97 to 104 atoms): 705 to 1,353 s each on 16 vCPUs (AMD EPYC).", "HSE06 levels in VASP, 4 runs (97 to 104 atoms): 166 to 321 s each on 16 vCPUs (AMD EPYC, Intel Xeon).", "r²SCAN optical spectrum in VASP, 4 runs (97 to 104 atoms): 562 to 1,155 s each on 16 vCPUs (AMD EPYC, Intel Xeon)."]}